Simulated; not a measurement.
{"formula": "LiHSO4", "space_group": "P2_1/c", "property": "large polarons", "method": {"name": "r²SCAN+rVV10, by Fröhlich's model and Feynman's solution of it, from the band masses, the Born charges and the vibrations at Γ, with the response to a field in r²SCAN", "program": "dft", "known_error": "In our tests on six simple semiconductors and halides, the electrons' coupling lay within 20% of the value that follows from measurements in five (listed by Devreese, arXiv:cond-mat/0004497) and was half of it in CuCl (whose measured phonon we took from memory), and holes, edges of d or f bands and compounds of Pb, Bi or Po weren't tested."}, "notes": ["Masses are in electron masses, at the polar phonons' energy from each band edge, and α is the Fröhlich coupling. The model leaves out short-range forces, which can trap a carrier whatever its α.", "Here k is in the reciprocal vectors of the cell that is given.", "The remaining notes are on the crystal's structure and ground state.", "The gap in r²SCAN+rVV10 is typically 20 to 30% too narrow, by our tests."], "values": {"electron_frohlich_coupling": 2.52, "electron_polaron_binding_meV": 207, "electron_polaron_mass_m_e": 1.0, "hole_frohlich_coupling": null, "hole_polaron_binding_meV": null, "hole_polaron_mass_m_e": null, "mean_longitudinal_polar_phonon_meV": 79}, "structure": {"cell": {"a": 4.928, "b": 7.199, "c": 8.564, "beta": 92.77}, "sites": [["Li", "4e", 0.0128, 0.1978, 0.0047], ["H", "4e", 0.3426, 0.6165, 0.2684], ["S", "4e", 0.2901, 0.5164, 0.7887], ["O", "4e", 0.1793, 0.5083, 0.6265], ["O", "4e", 0.1937, 0.1336, 0.3825], ["O", "4e", 0.2506, 0.7001, 0.8582], ["O", "4e", 0.3955, 0.0024, 0.7165]], "relaxed_in": "r²SCAN+rVV10", "starting_structure": "a calculated one from the Materials Project"}, "ground_state": {"method": "r²SCAN+rVV10", "program": "dft", "energy_above_hull_meV_per_atom": 0, "magnetic_order": "none"}, "notes_on_the_results": {"notes": ["ε∞ is 2.25 and ε₀ is 4.73, and 1/ε∞ − 1/ε₀, as a mean over directions, is 0.232. The longitudinal polar modes that screen most lie between 28 and 168 meV. One mean stands for them only roughly.", "Electrons, at Γ: the conductivity mass is 0.60, and α uses ⟨√m⟩² = 0.60. Summed over the polar modes, α is 2.52, and with a mean phonon of 79 meV the length √(ħ/2mω) is 8.9 Å. The polaron is bound by 207 meV, and its mass is 1.0.", "Holes, at a point near k = (0.48, 0.03, −0.27): the conductivity mass is 5.2, and α uses ⟨√m⟩² = 15, over 2 bands. Summed over the polar modes, α is 12.86, and with a mean phonon of 79 meV the length √(ħ/2mω) is 1.8 Å. The polaron is bound by 1620 meV, and its mass is 1500. The bands' mixing, which is left out, would make the polaron heavier. By direction and band, the masses run from about 3.8 to 120 or more, so one mass stands for them only roughly. The polaron's binding and mass are unsure, since so strongly coupled a carrier may well trap itself and hop, which a large polaron's model doesn't describe. None of these numbers for the holes counts as a value, since in some directions their band turns back short of the energy at which its mass is fitted, which can make the conductivity mass several times too light, and since in r²SCAN+rVV10 another valley at the zone-boundary point k = (0.5, 0.5, −0.5), or a flat stretch of the band, lies within 0.05 eV of their edge, and the model leaves that out."]}, "run_times": {"this_property": ["r²SCAN+rVV10 finite-difference Γ-point phonons with their ground state (28 atoms, 36 k-points): 2.9 min on 16 vCPUs (AMD EPYC).", "r²SCAN DFPT permittivity and Born charges with their ground state (28 atoms, 36 k-points, further k-points of its own for the field's response): 16 s on 16 vCPUs (AMD EPYC).", "r²SCAN+rVV10 single point with band energies, 4 runs (28 atoms, 36 k-points): from 5 s (bands at 11 k-points) to 26 s (bands at 393 k-points) on 16 vCPUs, summing to 50 s.", "r²SCAN+rVV10 single point with band energies (28 atoms, 36 k-points, bands at 1 k-point): 13 s on 4 vCPUs (AMD EPYC).", "Together these used 64 vCPU-minutes."]}}